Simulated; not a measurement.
{"formula": "La9YMg2", "space_group": "P4/mmm", "property": "relaxed structure and formation energy", "method": {"name": "r²SCAN", "program": "dft", "known_error": "On alloys and other crystals with few anions or none in our tests, it missed measured formation enthalpies by 0.05 eV per atom and volumes by 1.5% on average. Its competing phases and elements may have used any of our builds. Put on one zero, their energies agreed within 0.13 meV per atom in nine of ten, but about one magnetic run in fifty ended in another state."}, "notes": ["The hull is built from a list of measured and predicted phases of these elements, in the same method. Most of those were relaxed by a learned potential and then loosely by DFT, which in a few left the potential's cell as it was.", "In our tests the cohesive energies of 22 transition metals missed by 0.4 eV per atom on average, and a compound carries its elements' errors in proportion.", "The states at the Fermi level are averaged over about 0.1 eV.", "A label such as La1 counts that element's sites, in the structure's order.", "The formation energy is relative to double hcp La, hcp Y (ferromagnetic in r²SCAN, unlike the real metal; the moments lower that metal by about 40 meV per Y atom) and hcp Mg.", "Our list of phases has no other structure of this formula, so none was compared.", "r²SCAN can give a metal moments that are too large, or that the real one lacks, and can choose the wrong order."], "structure": {"cell": {"a": 5.202, "c": 15.523}, "sites": [["La", "1a", 0, 0, 0], ["La", "2e", 0, 0.5, 0.5], ["La", "2g", 0, 0, 0.3372], ["La", "4i", 0, 0.5, 0.1697], ["Y", "1c", 0.5, 0.5, 0], ["Mg", "2h", 0.5, 0.5, 0.336]], "relaxed_in": "r²SCAN", "before_relaxation": {"source": "a calculated one from the Alexandria database", "space_group": "P4/mmm", "cell": {"a": 5.161, "c": 15.474}, "sites": [["La", "1a", 0, 0, 0], ["La", "2e", 0, 0.5, 0.5], ["La", "2g", 0, 0, 0.3345], ["La", "4i", 0, 0.5, 0.1696], ["Y", "1c", 0.5, 0.5, 0], ["Mg", "2h", 0.5, 0.5, 0.3365]]}}, "values": {"formation_energy_eV_per_atom": -0.015, "energy_above_hull_meV_per_atom": 39, "cohesive_energy_eV_per_atom": 3.59, "band_gap_eV": 0.0, "states_at_fermi_level_per_eV_per_atom": 1.17, "unenhanced_sommerfeld_coefficient_mJ_per_K2_per_mol_of_atoms": 2.76, "density_g_per_cm3": 5.48, "volume_Å3_per_atom": 35.01, "magnetic_order": "antiferromagnetic", "kind_of_order_is_decided_in_this_method": true, "net_moment_μB_per_formula_unit": 0.0, "dimensions_of_bonding": 3, "is_polar": false, "nearest_neighbours_Å": {"La–La": 3.63, "La–Mg": 3.64, "La–Y": 3.68}, "neighbours": {"La1": "4 Y at 3.68 Å and 8 La at 3.70 Å [cuboctahedron]", "La2": "8 La (4 at 3.63 and 4 at 3.68 Å) and 4 Mg at 3.64 Å [cuboctahedron]", "La3": "8 La (4 at 3.63 and 4 at 3.68 Å) and 4 Mg at 3.68 Å [cuboctahedron]", "La4": "2 Mg at 3.67 Å, 8 La (6 at 3.68 and 2 at 3.70 Å) and 2 Y at 3.70 Å [cuboctahedron]", "Y": "12 La (4 at 3.68 and 8 at 3.70 Å) [cuboctahedron]", "Mg": "12 La (4 at 3.64, 4 at 3.67 and 4 at 3.68 Å) [cuboctahedron]"}, "lowest_mixture_of_other_formulas": [{"formula": "La4Mg", "space_group": "I4/mmm", "share_of_atoms": 0.833, "formation_energy_eV_per_atom": -0.065, "structure_is_from": "the Materials Project"}, {"formula": "La", "share_of_atoms": 0.083}, {"formula": "Y", "share_of_atoms": 0.083}], "energy_above_that_mixture_meV_per_atom": 39}, "notes_on_the_results": {"notes": ["DFT reaches this structure both by itself and after a learned potential has taken the relaxation's first steps. No distortion of lower symmetry was looked for, except any that an order of spins or orbitals brings, so the crystal may be unstable against one."]}, "run_times": {"relaxation_and_ground_state": ["The learned potential PET-MAD, first guess at the structure, which DFT may not use (12 atoms): 11 s on 4 vCPUs (Intel Xeon).", "r²SCAN single point, 13 runs (12 atoms): from 15 s (100 k-points, light settings) to 69 s (100 k-points, spin-polarised, light settings) on 4 vCPUs (AMD EPYC), summing to 9.6 min.", "r²SCAN single point, 6 runs (spin-polarised): from 17 s (12 atoms, 100 k-points, light settings) to 1.8 min (24 atoms, 100 k-points) on 16 vCPUs (AMD EPYC), summing to 5.3 min.", "r²SCAN relaxation, 6 runs: from 9 s (12 atoms, 100 k-points, 2 steps) to 2.5 min (24 atoms, 100 k-points, spin-polarised, 5 steps) on 16 vCPUs (AMD EPYC), summing to 4.7 min.", "r²SCAN single point with band energies (24 atoms, 100 k-points, bands at 57 k-points, spin-polarised): 2.9 min on 16 vCPUs (AMD EPYC).", "Together these used 4.1 vCPU-hours."]}}